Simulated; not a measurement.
{"formula": "Sr2Pd2ZnAl", "space_group": "Ibam", "property": "orbital make-up of the electronic states", "method": {"name": "r²SCAN, with Löwdin's projections of the states", "program": "our DFT code", "known_error": "In our tests on 61 crystals, our DFT code and VASP agreed within 0.05 eV on a centre and 1 point on a share nine times in ten, but another choice of orbitals often changes a share by 10 to 60% of itself, and typically moves a centre by 0.1 eV, or by 0.3 for an early metal's d and 0.7 for a metal's p."}, "notes": ["Our DFT code projects the states on free atoms' orbitals, made orthogonal by Löwdin's method, and our own script averages over energy, so counts and shares are approximate.", "A shell's centre is the mean energy of the middle 80% of its filled states, over all its element's atoms, and its marks are the means around their 10% and 90% points. Its count includes its share of the bonds, so a formally empty shell has one too.", "In our tests against measurement (in arXiv:1505.05245 and arXiv:2007.11150), r²SCAN put the d states of Zn and Cd 1.6 to 3.2 eV too high.", "Energies are from the Fermi level, and states are counted down to −12 eV, or −17 for Zn 3d and Al 3p. A shell may have gaps between its marks, so its centre is a mean and needn't be a level. Weight in a distant band can pull a mark far out, and the centre too.", "Densities of states are of both spins, and are converged to about 5%, except beside narrow peaks and in dips. Those at the Fermi level are averaged over about 0.1 eV, so beside a steep edge they take in its tail.", "The rest of the states lies in shells that aren't named, such as most elements' outer s, or in no orbital, as between the atoms. Most metals' empty p shells aren't projected on, so their neighbours' counts and shares take in part of that weight.", "The empty d shell of Sr is projected on for the shares, and not for the counts.", "The d shell of Sr is wide enough to take in part of the neighbours' states, so its weight at the Fermi level can be too high."], "values": {"filled_shells": {"Pd 4d": {"electrons_per_atom": 9.6, "centre_eV": -3.25, "lower_mark_eV": -4.3, "upper_mark_eV": -2.5}, "Zn 3d": {"electrons_per_atom": 10.0, "centre_eV": -7.35, "lower_mark_eV": -7.5, "upper_mark_eV": -7.1}, "Al 3p": {"electrons_per_atom": 2.4, "centre_eV": -3.08, "lower_mark_eV": -6.1, "upper_mark_eV": -0.3}}, "states_at_the_fermi_level_per_eV_per_atom": 0.51, "mean_states_per_eV_per_atom_in_ranges_from_the_fermi_level": {"−1.5 to 0 eV": 0.41, "−0.3 to 0 eV": 0.52, "0 to 0.3 eV": 0.52, "0 to 1.5 eV": 0.56}, "shares_at_the_fermi_level_percent": {"Sr 4d": 33, "Al 3p": 24, "Pd 4d": 11, "the rest": 32}, "states_at_the_fermi_level_per_eV_per_atom_of_its_element": {"Sr 4d": 0.51, "Pd 4d": 0.17, "Zn 3d": 0.006, "Al 3p": 0.74}}, "structure": {"cell": {"a": 6.168, "b": 15.216, "c": 6.149}, "sites": [["Sr", "8j", 0.2438, 0.1661, 0], ["Pd", "8j", 0.2382, 0.41, 0], ["Zn", "4a", 0, 0, 0.25], ["Al", "4b", 0.5, 0, 0.25]], "relaxed_in": "r²SCAN", "starting_structure": "a calculated one from the Alexandria database"}, "ground_state": {"method": "r²SCAN", "program": "our DFT code", "energy_above_hull_meV_per_atom": 42, "magnetic_order": "none"}, "notes_on_the_results": {"notes": ["Within 1.5 eV of the Fermi level the density of states, per eV and atom and averaged over about 0.1 eV, is highest (0.80) at the upper end of that range. Within 1.5 eV of the Fermi level it is lowest (0.28) at −1.05 eV."]}, "run_times": {"this_property": ["Our DFT code, r²SCAN single point with density of states, 2 runs (12 atoms, 6×6×6 k-mesh, 12×12×12 k-mesh for the density of states): 43 to 44 s each on 16 vCPUs (AMD EPYC).", "Of these, the runs added for the analysis of the shells (methods run: r²SCAN) used 11 vCPU-minutes.", "Of these, the runs added for the analysis of the Fermi level (methods run: r²SCAN) used 12 vCPU-minutes.", "A calculation may also rest on runs that weren't added for it."]}}